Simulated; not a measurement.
{"formula": "K3CuCd2F9", "space_group": "C2/m", "property": "magnetic ground state among collinear orders", "method": {"name": "r²SCAN+U (U = 3 eV on Cu)", "program": "dft", "known_error": "It can choose the wrong order, or give one to a crystal that really has none, and on three antiferromagnets of divalent Cu in our tests, r²SCAN with a U made the strongest coupling 1.3 to 1.9 times the measured one. Its competing phases and elements may have used any of our builds. Put on one zero, their energies agreed within 0.13 meV per atom in nine of ten, but about one magnetic run in fifty ended in another state."}, "notes": ["The moments are spins alone, and a site's is that within a sphere whose radius is about 0.4 of its atom's shortest bond.", "A label such as F3 counts that element's sites, in the structure's order.", "In our tests on five chlorides and bromides, the gap in r²SCAN with a U was up to 1.5 eV too narrow. We have tested no fluoride, whose gap may be several eV too narrow.", "With a U, an order of the d orbitals can distort a crystal far more than it really does."], "caution": "Some of these results are doubtful; see the notes after them.", "values": {"magnetic_order": "antiferromagnetic", "kind_of_order_is_decided_in_this_method": true, "net_moment_μB_per_formula_unit": 0.0, "site_moments_μB": {"Cu": [0.81, -0.81], "F3": [0.04, -0.04]}, "list_of_orders": [{"order": "the ground state's order (spins opposed in all of the Cu–Cu pairs at 5.99 Å, none at 6.04 Å and none at 7.37 Å)", "energy_meV_per_magnetic_atom": -0.9}, {"order": "spins opposed in all of the Cu–Cu pairs at 5.99 Å, none at 6.04 Å and all at 7.37 Å", "energy_meV_per_magnetic_atom": -0.9}, {"order": "spins opposed in half of the Cu–Cu pairs at 5.99 Å, all at 6.04 Å and all at 7.37 Å", "energy_meV_per_magnetic_atom": -0.9}, {"order": "spins opposed in half of the Cu–Cu pairs at 5.99 Å, all at 6.04 Å and none at 7.37 Å", "energy_meV_per_magnetic_atom": -0.8}, {"order": "parallel spins", "energy_meV_per_magnetic_atom": 0}]}, "structure": {"cell": {"a": 10.344, "b": 6.035, "c": 7.372, "beta": 92.03}, "sites": [["K", "2a", 0, 0, 0], ["K", "4i", 0.3383, 0, 0.3257], ["Cu", "2c", 0, 0, 0.5], ["Cd", "4i", 0.3271, 0, 0.8164], ["F", "2b", 0, 0.5, 0], ["F", "4e", 0.25, 0.25, 0], ["F", "4i", 0.1264, 0, 0.6908], ["F", "8j", 0.1039, 0.2437, 0.3658]], "relaxed_in": "r²SCAN+U (U = 3 eV on Cu)", "starting_structure": "a calculated one from the Alexandria database"}, "ground_state": {"method": "r²SCAN+U", "program": "dft", "energy_above_hull_meV_per_atom": 21}, "notes_on_the_results": {"notes": ["By their coarse meshes of k-points, the list's energies can be several meV off.", "The lowest orders that were compared lie within 1 meV per magnetic atom of each other, so in this method the crystal would order only below about 10 K, if at all, unless other pairs of spins couple more strongly.", "The crystal's relaxation began in space group P-3m1 with 15 atoms in the primitive cell, and didn't keep that symmetry.", "Spins are opposed in all of the Cu–Cu pairs at 5.99 Å and in none at 6.04 Å. The spins form alternating (100) layers, 5.2 Å apart.", "This is the lowest state found from seven collinear starts. The list's distances and energies, per Cu, are from rougher runs with fewer k-points, on the structure relaxed from parallel spins. With the full k-points, and relaxed only where that promised a gain, this state lies 0.9 meV per Cu below parallel spins. Relaxing this order promised next to no gain, so its structure is the one to which the parallel start relaxed. The list leaves out further states, from −0.1 up.", "The electrons with a U may settle in several states, and this is the lowest that a search found in this cell. The orbitals with a U have less symmetry than the starting structure, and the atoms were free to follow. A run that starts from free atoms' orbitals, with high parallel spins, ends instead in a metal. That lies 33 meV per atom above the lowest state that a search of the orbitals finds, with both on a starting guess that a learned potential had relaxed and DFT hadn't."]}}